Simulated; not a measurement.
{"material": "Ni₅Sb₂ with Au on 6 of 20 Ni sites", "family": "alloyed compounds of solder joints and wire bonds", "design": {"compound": "Ni5Sb2", "pad_additive": "Au", "pad_percent": 30, "solder_additive": "none", "solder_percent": 10}, "formula": "Ni7Au3Sb4", "started_from": "a measured structure of the plain compound (Heinrich et al., Journal of the Less-Common Metals 60, 65, 1978; Crystallography Open Database 1540067)", "space_group_of_that_start": "C2", "method": "r²SCAN, at 0 K, with the cell and atoms relaxed and without spin–orbit coupling", "check_against_measurements": {"summary": "For plain compounds the change of volume passed its check against diffraction, where differences between two missed by 1.6 percentage points (root mean square, 106 crystals), or 2.1 for those of Fe and Co (19). So did an additive's effect on it in alloys without Fe or Co, missing by 0.8 in 10 series. The heat was compared with calorimetry on 52 crystals, and on 11 additions, whose effects it missed by 3.7 kJ for each mole of atoms, against a bar of 2.5, and the energy above rivals is unchecked.", "properties": {"change of volume": {"bar": "missed, with an error in an additive's effect of 1.01 percentage points in alloys with Fe or Co, the only ones that missed, against a bar of 1 and 1.7 for predicting no change", "least_change_taken_as_resolved": "2.2 percentage points"}, "heat of reaction": {"bar": "missed, with an error in a change of 11 kJ for each mole of atoms, against a bar of 8 and 27 for predicting no change", "least_change_taken_as_resolved": "11.1 kJ/mol of atoms"}}}, "warnings": "The compound is in the lowest of the ordered structures that were tried, which isn't always the one that is known, and it may form only when hot or under pressure. Most measured compounds of Cu, Ni, Fe and Co give out more heat than is calculated, so a positive heat needn't mean that one doesn't form. The rivals are the elements and a list of binary compounds, calculated in the same way, with no solid solutions or ternary compounds. Phonons aren't tested.", "volume_change_on_forming_from_the_solid_elements_percent": -14.78, "heat_of_formation_kJ_per_mole_of_atoms": -4.3, "energy_above_its_rivals_kJ_per_mole_of_atoms": 9.76, "rivals_lowest_mixture_by_shares_of_the_atoms": {"Ni": 0.214, "Au": 0.214, "NiSb": 0.571}, "largest_move_of_an_atom_on_relaxing_angstrom": 0.37, "largest_strain_of_the_cells_shape_percent": 6.5, "passes_the_test_of_stability": false, "test_of_stability": "On relaxing, no atom moves by over 0.6 Å and the cell's shape strains by at most 12%. The crystal also lies at most 5 kJ for each mole of atoms above its rivals, or, if the compound without additives already lies above its own rivals, at most 5 kJ more than that.", "volume_cubic_angstrom_per_atom": 15.378, "density_g_per_cm3": 11.483, "structure_before_relaxing": {"cell_angstrom": [[7.3193, 0.0, 0.0], [-2.3827, 6.9716, 0.0], [-0.5606, -0.8818, 8.4783]], "symbols": ["Ni", "Ni", "Au", "Au", "Au", "Ni", "Ni", "Ni", "Ni", "Ni", "Sb", "Sb", "Sb", "Sb", "Ni", "Ni", "Au", "Au", "Ni", "Au", "Ni", "Ni", "Ni", "Ni", "Sb", "Sb", "Sb", "Sb"], "fractional_positions": [[0.0, -0.0, -0.0], [0.74945, 0.74945, 0.74945], [0.5742, 0.3702, 0.7774], [0.1754, 0.3794, 0.9722], [0.65055, 0.37935, 0.22505], [0.58945, 0.86065, 0.01495], [0.21865, 0.76285, 0.01835], [0.79045, 0.24625, 0.99075], [0.9717, 0.5091, 0.7657], [0.0344, 0.497, 0.2404], [0.83165, 0.62345, 0.02475], [0.42065, 0.62885, 0.22755], [0.38915, 0.13655, 0.98635], [0.36005, 0.61265, 0.76285], [0.5, 0.5, 0.5], [0.24945, 0.24945, 0.24945], [0.0742, 0.8702, 0.2774], [0.6754, 0.8794, 0.4722], [0.15055, 0.87935, 0.72505], [0.08945, 0.36065, 0.51495], [0.71865, 0.26285, 0.51835], [0.29045, 0.74625, 0.49075], [0.4717, 0.0091, 0.2657], [0.5344, 0.997, 0.7404], [0.33165, 0.12345, 0.52475], [0.92065, 0.12885, 0.72755], [0.88915, 0.63655, 0.48635], [0.86005, 0.11265, 0.26285]]}, "structure_after_relaxing": {"cell_angstrom": [[7.1237, 0.0315, 0.1807], [-2.2856, 6.9332, 0.2253], [-0.3336, -0.5291, 8.6752]], "symbols": ["Ni", "Ni", "Au", "Au", "Au", "Ni", "Ni", "Ni", "Ni", "Ni", "Sb", "Sb", "Sb", "Sb", "Ni", "Ni", "Au", "Au", "Ni", "Au", "Ni", "Ni", "Ni", "Ni", "Sb", "Sb", "Sb", "Sb"], "fractional_positions": [[-0.00144, -0.01736, -0.0142], [0.75226, 0.76817, 0.76502], [0.55958, 0.38573, 0.78555], [0.19123, 0.36508, 0.96527], [0.65339, 0.38993, 0.25785], [0.60948, 0.86351, 0.0225], [0.211, 0.73097, -0.01214], [0.77726, 0.24922, 0.98378], [0.97356, 0.50161, 0.76705], [0.03105, 0.46893, 0.20355], [0.83534, 0.62282, 0.01042], [0.4026, 0.63454, 0.22915], [0.38304, 0.09116, 1.00537], [0.36778, 0.65965, 0.74544], [0.49264, 0.50911, 0.49735], [0.25819, 0.24172, 0.25347], [0.08169, 0.8467, 0.25844], [0.66913, 0.90412, 0.49238], [0.14135, 0.88731, 0.72833], [0.09744, 0.36089, 0.49297], [0.71978, 0.2819, 0.54728], [0.26774, 0.74364, 0.48079], [0.48308, 0.00718, 0.27002], [0.53983, 1.01984, 0.76297], [0.34823, 0.11629, 0.52167], [0.91547, 0.12799, 0.74041], [0.88769, 0.64784, 0.52118], [0.86314, 0.10299, 0.22964]]}, "additives_sites": "One ordered arrangement, the lowest that the learned potential PET-MAD found on relaxing candidates. It also gave the starting volume.", "unused_percentage": "Where the design's additive is \"none\", nothing is added, and the percentage beside it has no effect.", "run_times": ["search of arrangements with the learned potential PET-MAD (28 atoms): 199 s on 16 vCPUs (Intel Xeon).", "r²SCAN relaxation of the cell (28 atoms): 5,070 s on 16 vCPUs (Intel Xeon).", "r²SCAN relaxation of the cell (28 atoms): 739 s on 60 vCPUs (AMD EPYC).", "r²SCAN bands in the DFT code (28 atoms): 107 s on 60 vCPUs (AMD EPYC)."]}